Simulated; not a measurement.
{"formula": "BaZn(TeO3)Cl2", "space_group": "Pnma", "property": "spin–orbit splittings at the band edges", "method": {"name": "r²SCAN with spin–orbit coupling", "program": "dft", "known_error": "In our tests on 11 semiconductors with no atom heavier than tellurium, r²SCAN's split-off energies were typically 5% under the measured ones (in Carrier and Wei, arXiv:cond-mat/0403409), while its gaps are usually too narrow, and its spin splittings have had only one test against measurement (Sakano et al., arXiv:1205.3005)."}, "notes": ["The bands, and so the gap, were made self-consistent with spin–orbit coupling, with no atom moved.", "The crystal has an inversion, which with time reversal keeps every level twofold, so no band's spins are split.", "Coordinates of k are in the reciprocal axes of the conventional cell.", "The remaining notes are on the crystal's structure and ground state.", "The gap in r²SCAN is typically 20 to 30% too narrow, by our tests."], "values": {"r²SCAN_gap_without_the_coupling_eV": 4.29, "r²SCAN_gap_with_the_coupling_eV": 4.24, "valence_top_at": "Γ", "conduction_bottom_at": "near k = (0.21, 0.29, 0)", "valence_spin_splitting_meV": 0, "valence_spin_splitting_coefficient_α_eV_Å": 0, "conduction_spin_splitting_meV": 0, "conduction_spin_splitting_coefficient_α_eV_Å": 0}, "measured": ["Measured on BaZn(TeO3)Cl2 (orthorhombic): optical gap 4.48 eV."], "structure": {"cell": {"a": 12.404, "b": 5.639, "c": 19.31}, "sites": [["Ba", "4c", 0.0559, 0.25, 0.2098], ["Ba", "4c", 0.167, 0.25, 0.6703], ["Zn", "4c", 0.0111, 0.25, 0.4062], ["Zn", "4c", 0.4299, 0.25, 0.5734], ["Te", "4c", 0.2253, 0.25, 0.0476], ["Te", "4c", 0.3604, 0.25, 0.8396], ["Cl", "4c", 0.0609, 0.25, 0.8437], ["Cl", "4c", 0.1214, 0.25, 0.4972], ["Cl", "4c", 0.3027, 0.25, 0.2611], ["Cl", "4c", 0.44, 0.25, 0.4582], ["O", "4c", 0.3403, 0.25, 0.7457], ["O", "4c", 0.3568, 0.25, 0.0931], ["O", "8d", 0.0352, 0.5063, 0.3389], ["O", "8d", 0.1691, 0.0068, 0.1034]], "relaxed_in": "r²SCAN", "starting_structure": "a calculated one from the Materials Project"}, "ground_state": {"method": "r²SCAN", "program": "dft", "energy_above_hull_meV_per_atom": 0, "magnetic_order": "none"}, "notes_on_the_results": {"notes": ["Without the coupling, neither edge is a threefold level that lies clear of the other bands, so no split-off energy is given."]}, "run_times": {"this_property": ["r²SCAN+SOC single point with band energies (64 atoms, 8 k-points, with a search for the band edges over many further k-points): 2.2 min on 16 vCPUs (Intel Xeon)."]}}